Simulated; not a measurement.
{"formula": "SeBrCl3", "space_group": "Cc", "property": "refractive index and optical absorption", "method": {"name": "r²SCAN+rVV10 by independent particles, moved to HSE06's gap, without excitons, local fields, phonons or spin–orbit coupling", "program": "dft", "known_error": "In our tests on 54 crystals with direct gaps over 1.2 eV, it missed the refractive index measured below the gap by 3% on average, while Abbe numbers were about a quarter too high, and absorption near the edge was often only half the measured."}, "notes": ["Local fields would lower the index and the absorption most for light polarised perpendicular to its chains.", "The onsets share the error of HSE06's gap. In our tests on 150 semiconductors to which it gave 1 to 4 eV, HSE06 missed the measured gap by 0.3 eV on average, and was up to about 1 eV too narrow in ionic ones.", "Coordinates of k are in the reciprocal axes of the conventional cell.", "The remaining notes are on the crystal's structure and ground state.", "The gap of a halide in r²SCAN+rVV10 is typically 25 to 35% too narrow, by our tests."], "caution": "Some of these results are doubtful; see the notes after them.", "structure": {"cell": {"a": 7.278, "b": 14.588, "c": 6.213, "beta": 124.17}, "sites": [["Se", "4a", 0, 0.0785, 0], ["Br", "4a", 0.2389, 0.1843, 0.99], ["Cl", "4a", 0.2392, 0.0646, 0.4704], ["Cl", "4a", 0.257, 0.4353, 0.0321], ["Cl", "4a", 0.2805, 0.3217, 0.5146]], "relaxed_in": "r²SCAN+rVV10", "starting_structure": "a calculated one from the Alexandria database"}, "values": {"refractive_index_at_long_wavelengths": 2.32, "electronic_permittivity": 5.4, "refractive_index_at_589_nm": 2.5, "refractive_index_at_589_nm_by_polarisation": {"along b": 2.43, "at 15° from a": 2.47, "at 19° from c": 2.6}, "birefringence_at_long_wavelengths": 0.144, "birefringence_at_589_nm": 0.168, "abbe_number": 9.4, "onset_of_direct_absorption_at_1_per_μm_eV": 3.37, "onset_above_band_gap_eV": 0.11, "onset_of_direct_absorption_at_10_per_μm_eV": 3.57, "direct_absorption_at_589_nm_per_μm": 0, "efficiency_of_an_ideal_solar_cell_0.5_μm_thick_by_direct_absorption_percent": 1.8}, "ground_state": {"method": "r²SCAN+rVV10", "program": "dft", "energy_above_hull_meV_per_atom": 23, "magnetic_order": "none"}, "notes_on_the_results": {"notes": ["Every transition is moved up by 0.66 eV, which makes the least direct gap 3.33 eV, as in HSE06. The band gap in HSE06 is 3.26 eV, and without phonons nothing is absorbed between the two.", "The transition across r²SCAN+rVV10's least direct gap, at the zone-boundary point k = (0, 1, 0), is weak: its Kane energy 2|p|²/m is 0.93 eV, as a mean over polarisations. The first transition at that point whose mean Kane energy is 1 eV or more lies 0.14 eV higher.", "Some polarisation reaches 1 per μm at 3.33 eV, and at 3.49 eV all of them do, a spread of 0.16 eV. The first polarisation lies along b and the last at 14° from c, 90° apart.", "Up to 10 eV, the mean ε₂, smoothed by 0.1 eV, has peaks of 10 at 4.0 eV, 9.8 at 5.3 eV and 2.4 at 8.7 eV.", "Spin–orbit coupling, which is left out, narrows the band gap by 0.06 eV, and may move the onsets by as much."]}, "run_times": {"this_property": ["HSE06 single point with band energies (10 atoms, 40 k-points, bands at 5 k-points): 29 s on 16 vCPUs (Intel Xeon).", "r²SCAN+rVV10 single point with independent-particle optics (10 atoms, 60 k-points, 30-point k-mesh for the optics, 94 bands, k·p interpolation between the k-points): 43 s on 4 vCPUs (AMD EPYC).", "r²SCAN+rVV10 single point with independent-particle optics (10 atoms, 60 k-points, 1 k-point for the optics, 22 empty bands): 40 s on 4 vCPUs (AMD EPYC).", "Together these used 13 vCPU-minutes."]}}